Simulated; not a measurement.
{"formula": "PdPtBi6", "space_group": "C2/m", "property": "orbital make-up of the electronic states", "method": {"name": "r²SCAN+rVV10, with Löwdin's projections of the states", "program": "our DFT code", "known_error": "In our tests on 61 crystals, our DFT code and VASP agreed within 0.05 eV on a centre and 1 point on a share nine times in ten, but another choice of orbitals often changes a share by 10 to 60% of itself, and typically moves a centre by 0.1 eV, or by 0.3 for an early metal's d and 0.7 for a metal's p."}, "notes": ["Our DFT code projects the states on free atoms' orbitals, made orthogonal by Löwdin's method, and our own script averages over energy, so counts and shares are approximate.", "A shell's centre is the mean energy of the middle 80% of its filled states, over all its element's atoms, and its marks are the means around their 10% and 90% points. Its count includes its share of the bonds, so a formally empty shell has one too.", "Energies are from the Fermi level, and states are counted down to −12 eV, or −17 for Bi 6s and Bi 6p. A shell may have gaps between its marks, so its centre is a mean and needn't be a level. Weight in a distant band can pull a mark far out, and the centre too.", "Densities of states are of both spins, and are converged to about 5%, except beside narrow peaks and in dips. Those at the Fermi level are averaged over about 0.1 eV, so beside a steep edge they take in its tail.", "The rest of the states lies in shells that aren't named, such as most elements' outer s, or in no orbital, as between the atoms. Most metals' empty p shells aren't projected on, so their neighbours' counts and shares take in part of that weight.", "These states are calculated without spin–orbit coupling, which would split Bi 6p and Pt 5d."], "structure": {"cell": {"a": 13.892, "b": 9.832, "c": 9.841, "beta": 134.86}, "sites": [["Pd", "4e", 0.25, 0.25, 0], ["Pt", "4f", 0.25, 0.25, 0.5], ["Bi", "4i", 0.1596, 0, 0.8198], ["Bi", "4i", 0.1611, 0, 0.5072], ["Bi", "8j", 0.0002, 0.3428, 0.6608], ["Bi", "8j", 0.1571, 0.1607, 0.1575]], "relaxed_in": "r²SCAN+rVV10", "starting_structure": "a calculated one from the Alexandria database"}, "values": {"filled_shells": {"Pd 4d": {"electrons_per_atom": 9.3, "centre_eV": -3.61, "lower_mark_eV": -4.8, "upper_mark_eV": -2.3}, "Pt 5d": {"electrons_per_atom": 9.0, "centre_eV": -3.75, "lower_mark_eV": -4.9, "upper_mark_eV": -2.2}, "Bi 6s": {"electrons_per_atom": 1.8, "centre_eV": -11.11, "lower_mark_eV": -12.7, "upper_mark_eV": -6.4}, "Bi 6p": {"electrons_per_atom": 3.1, "centre_eV": -2.99, "lower_mark_eV": -6.5, "upper_mark_eV": -0.9}}, "states_at_the_fermi_level_per_eV_per_atom": 0.51, "mean_states_per_eV_per_atom_in_ranges_from_the_fermi_level": {"−1.5 to 0 eV": 0.45, "−0.3 to 0 eV": 0.42, "0 to 0.3 eV": 0.52, "0 to 1.5 eV": 0.43}, "shares_at_the_fermi_level_percent": {"Bi 6p": 66, "Bi 6s": 12, "Pt 5d": 9, "Pd 4d": 8, "the rest": 5}, "states_at_the_fermi_level_per_eV_per_atom_of_its_element": {"Pd 4d": 0.34, "Pt 5d": 0.36, "Bi 6s": 0.082, "Bi 6p": 0.45}}, "ground_state": {"method": "r²SCAN+rVV10", "program": "our DFT code", "energy_above_hull_meV_per_atom": 45, "magnetic_order": "none"}, "notes_on_the_results": {"notes": ["Within 1.5 eV of the Fermi level the density of states, per eV and atom and averaged over about 0.1 eV, is highest (0.64) at the lower end of that range. Within 1.5 eV of the Fermi level it is lowest (0.24) at −0.65 eV."]}, "run_times": {"this_property": ["Our DFT code, r²SCAN+rVV10 single point with density of states (16 atoms, 5×5×5 k-mesh, 10×10×10 k-mesh for the density of states): 3.6 min on 16 vCPUs (Intel Xeon)."]}}